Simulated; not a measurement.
{"formula": "Rb4IrO4", "space_group": "I4/m", "property": "Mössbauer parameters", "of": {"nucleus": "193Ir"}, "method": {"name": "r²SCAN", "program": "dft", "known_error": "These runs use the DFT code's usual PAW data, as the ground state did."}, "notes": ["The hyperfine field rests on the calculated magnetic order, leaves out its orbital and dipolar parts, which can be as large, and isn't given as a value. It has hardly been tested at this nucleus, and may be several times off.", "Spin–orbit coupling is left out, which can move the gradients at and beside Ir. In our tests it moved some heavy elements' by next to nothing, and Bi's in Bi₂Se₃ by over half.", "The gradients are those of the magnetic state, whose order, uneven filling of the orbitals or slight distortion can give a site a gradient or an asymmetry that the structure's symmetry forbids.", "The gradient at Ir depends on how its open d shell is filled, which spin–orbit coupling, left out here, can change. In our tests on four salts of Fe with nearly degenerate d orbitals, the splittings were mostly 1.6 to 3 times too large.", "The remaining notes are on the crystal's structure and ground state.", "With spin–orbit coupling a gap in r²SCAN is usually too narrow, so it needn't be nearer the real one than the gap without.", "The magnetic orders were compared without spin–orbit coupling, which is strong on Ir, and can change which is lowest.", "r²SCAN can choose the wrong magnetic order, or give one to a crystal that really has none."], "caution": "The crystal's structure or ground state is in some doubt; see the notes after the results.", "structure": {"cell": {"a": 8.177, "c": 5.628}, "sites": [["Rb", "8h", 0.2064, 0.4075, 0], ["Ir", "2a", 0, 0, 0], ["O", "8h", 0.0715, 0.7762, 0]], "relaxed_in": "r²SCAN", "starting_structure": "a calculated one from the Alexandria database"}, "values": {"sites": {"Ir": {"isomer_shift_mm_per_s": 1.66, "quadrupole_splitting_mm_per_s": 8.19, "Vzz_1e21_V_per_m2": 53.1, "asymmetry": 0, "Vzz_axis": "along c", "contact_hyperfine_field_T": null}}}, "ground_state": {"method": "r²SCAN", "program": "dft", "energy_above_hull_meV_per_atom": 7, "magnetic_order": "antiferromagnetic"}, "notes_on_the_results": {"notes": ["The parameters are for atoms at rest. Velocities are for the γ ray of 73 keV. The splitting has the sign of eQVzz, for the ground level's tabulated quadrupole moment Q of +751 mb (Stone, IAEA, INDC(NDS)-0833, 2021).", "At Ir the calculation gives a contact hyperfine field of size 80.2 T.", "By Löwdin's projections in the DFT code, Ir's d orbitals hold 7.01 electrons, and dxy + dx²−y² − (dxz + dyz)/2 − dz² is −0.76, with z along the axis of Vzz. These counts move charge from anions to cations, so they compare only between sites with like neighbours, and to about 0.03 electron. A positive imbalance makes Vzz more positive, but uneven p orbitals, which aren't counted, often outweigh it.", "The isomer shift is against Ir metal, from the density at the nucleus by a straight line that is fitted to the measured shifts of 7 sites. So few sites make the known error itself unsure, and five of them are complex ions, which we calculated in salts of our own choice.", "The remaining notes are on the crystal's structure and ground state.", "The crystal lies 7 meV per atom above another structure of this formula, one built by analogy with a form of Cs₄IrO₄, in space group C2/m.", "Without a U, the gap in r²SCAN of a compound with moments on an open d shell can be several times too narrow."]}, "run_times": {"this_property": ["r²SCAN single point with electric field gradients (18 atoms, 128 k-points, spin-polarised): 26 s on 16 vCPUs (Intel Xeon).", "r²SCAN single point (18 atoms, 128 k-points, spin-polarised): 82 s on 16 vCPUs (Intel Xeon).", "Together these used 29 vCPU-minutes."]}}